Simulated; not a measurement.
{"formula": "Rh2IrCu", "space_group": "P4/mmm", "property": "Bader charges", "method": {"name": "r²SCAN, with Bader's analysis of the density", "program": "our DFT code", "known_error": "In our tests on over 100 crystals, our DFT code's and VASP's mean charges of an element differed by 0.01 e in the median, and by about 0.3 e at most, in perchlorates, where our DFT code's match a calculation with all the electrons."}, "notes": ["A Bader charge is not an oxidation state: in a salt it's usually smaller, and in an alloy it also counts how the atoms share the space.", "Our own script averages the atoms' charges, and gives any maximum of the density on a bond between two like atoms of a non-metal or metalloid to those atoms.", "Electrons between the atoms, as in an electride, count as an atom's unless the density has a maximum there.", "The values leave out spin–orbit coupling."], "structure": {"cell": {"a": 2.708, "c": 7.286}, "sites": [["Rh", "2g", 0, 0, 0.2544], ["Ir", "1c", 0.5, 0.5, 0], ["Cu", "1d", 0.5, 0.5, 0.5]], "relaxed_in": "r²SCAN", "starting_structure": "a calculated one from the Alexandria database"}, "values": {"mean_charges_e": {"Rh": -0.06, "Ir": -0.04, "Cu": 0.16}, "mean_basin_volumes_Å3": {"Rh": 14.0, "Ir": 14.5, "Cu": 10.9}}, "ground_state": {"method": "r²SCAN", "program": "our DFT code", "energy_above_hull_meV_per_atom": 24, "magnetic_order": "none"}, "run_times": {"this_property": ["Our DFT code, r²SCAN single point with Bader charges (4 atoms, 3,888 k-points): 29 s on 4 vCPUs (AMD EPYC)."]}}